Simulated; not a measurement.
{"formula": "Sc2Te3", "space_group": "P2_1/m", "property": "infrared spectrum", "method": {"name": "r²SCAN+rVV10, from the harmonic vibrations at Γ and the Born charges, with the response to a field in r²SCAN", "program": "dft", "known_error": "In our tests of r²SCAN on 200 measured infrared and Raman lines of 41 crystals, half of the frequencies were within 1.6% and nine in ten within 7%, soft ones worst, but no intensity was compared with a measurement."}, "notes": ["By symmetry, the optical modes are 10Ag + 5Bg, seen in Raman spectra alone; and 4Au + 8Bu, seen in infrared spectra alone.", "Only a few kinds of bond are examined in naming a mode's motion, so it may also stretch others.", "The lines are at their harmonic, transverse frequencies. Stability away from Γ wasn't calculated. Intensities are areas, averaged over directions and for a mole of the formula as it's written. A relative one has the largest as 100, and is null where symmetry forbids the line. Brackets give the direction of the field that is absorbed. Only the main shares of the kinetic energy are given.", "The remaining notes are on the crystal's structure and ground state.", "The ground state's two gaps alone don't show whether spin–orbit coupling has inverted the bands.", "With spin–orbit coupling a gap in r²SCAN+rVV10 is usually too narrow, unless the bands are inverted, so it needn't be nearer the real one than the gap without."], "caution": "Some of these results are doubtful; see the notes after them.", "structure": {"cell": {"a": 7.201, "b": 4.113, "c": 10.368, "beta": 102.78}, "sites": [["Sc", "2e", 0.1324, 0.25, 0.1464], ["Sc", "2e", 0.2701, 0.25, 0.5102], ["Te", "2e", 0.5217, 0.25, 0.3256], ["Te", "2e", 0.748, 0.25, 0.0043], ["Te", "2e", 0.9657, 0.25, 0.6608]], "relaxed_in": "r²SCAN+rVV10", "starting_structure": "a calculated one from the Alexandria database"}, "values": {"infrared_active_lines": 12, "strongest_line_cm-1": 188, "its_intensity_km_per_mol": 731, "total_intensity_km_per_mol": 2306, "highest_polar_longitudinal_frequency_cm-1": 273, "lines": [{"frequency_cm-1": 57, "symmetry": "Au (∥ b)", "relative_intensity": 0, "raman_active": false, "kinetic_energy": "Te 79%, Sc 21%"}, {"frequency_cm-1": 58, "symmetry": "Ag", "relative_intensity": null, "raman_active": true, "kinetic_energy": "Te 81%, Sc 19%"}, {"frequency_cm-1": 67, "symmetry": "Bu (⊥ b)", "relative_intensity": 0, "raman_active": false, "kinetic_energy": "Te 84%, Sc 16%"}, {"frequency_cm-1": 71, "symmetry": "Bg", "relative_intensity": null, "raman_active": true, "kinetic_energy": "Te 84%, Sc 16%"}, {"frequency_cm-1": 76, "symmetry": "Bg", "relative_intensity": null, "raman_active": true, "kinetic_energy": "Te 86%"}, {"frequency_cm-1": 79, "symmetry": "Ag", "relative_intensity": null, "raman_active": true, "kinetic_energy": "Te 91%"}, {"frequency_cm-1": 91, "symmetry": "Bu (⊥ b)", "relative_intensity": 0, "raman_active": false, "kinetic_energy": "Te 91%"}, {"frequency_cm-1": 91, "symmetry": "Ag", "relative_intensity": null, "raman_active": true, "kinetic_energy": "Te 90%"}, {"frequency_cm-1": 98, "symmetry": "Au (∥ b)", "relative_intensity": 3, "raman_active": false, "kinetic_energy": "Te 99%"}, {"frequency_cm-1": 99, "symmetry": "Bg", "relative_intensity": null, "raman_active": true, "kinetic_energy": "Te 100%"}, {"frequency_cm-1": 107, "symmetry": "Ag", "relative_intensity": null, "raman_active": true, "kinetic_energy": "Te 97%"}, {"frequency_cm-1": 110, "symmetry": "Bu (⊥ b)", "relative_intensity": 1, "raman_active": false, "kinetic_energy": "Te 97%"}, {"frequency_cm-1": 111, "symmetry": "Ag", "relative_intensity": null, "raman_active": true, "kinetic_energy": "Te 91%"}, {"frequency_cm-1": 130, "symmetry": "Bu (⊥ b)", "relative_intensity": 1, "raman_active": false, "kinetic_energy": "Te 97%"}, {"frequency_cm-1": 133, "symmetry": "Ag", "relative_intensity": null, "raman_active": true, "kinetic_energy": "Te 95%"}, {"frequency_cm-1": 166, "symmetry": "Bg", "relative_intensity": null, "raman_active": true, "kinetic_energy": "Sc 86%", "motion": "stretches Sc–Te"}, {"frequency_cm-1": 172, "symmetry": "Au (∥ b)", "relative_intensity": 43, "raman_active": false, "kinetic_energy": "Sc 82%, Te 18%", "motion": "stretches Sc–Te"}, {"frequency_cm-1": 175, "symmetry": "Bu (⊥ b)", "relative_intensity": 53, "raman_active": false, "kinetic_energy": "Sc 81%, Te 19%", "motion": "stretches Sc–Te"}, {"frequency_cm-1": 179, "symmetry": "Au (∥ b)", "relative_intensity": 92, "raman_active": false, "kinetic_energy": "Sc 78%, Te 22%", "motion": "stretches Sc–Te"}, {"frequency_cm-1": 182, "symmetry": "Bg", "relative_intensity": null, "raman_active": true, "kinetic_energy": "Sc 84%, Te 16%", "motion": "stretches Sc–Te"}, {"frequency_cm-1": 185, "symmetry": "Ag", "relative_intensity": null, "raman_active": true, "kinetic_energy": "Sc 82%, Te 18%", "motion": "stretches Sc–Te"}, {"frequency_cm-1": 188, "symmetry": "Bu (⊥ b)", "relative_intensity": 100, "raman_active": false, "kinetic_energy": "Sc 78%, Te 22%", "motion": "stretches Sc–Te"}, {"frequency_cm-1": 193, "symmetry": "Ag", "relative_intensity": null, "raman_active": true, "kinetic_energy": "Sc 79%, Te 21%", "motion": "stretches Sc–Te"}, {"frequency_cm-1": 245, "symmetry": "Bu (⊥ b)", "relative_intensity": 19, "raman_active": false, "kinetic_energy": "Sc 81%, Te 19%", "motion": "stretches Sc–Te"}, {"frequency_cm-1": 245, "symmetry": "Ag", "relative_intensity": null, "raman_active": true, "kinetic_energy": "Sc 94%", "motion": "stretches Sc–Te"}, {"frequency_cm-1": 264, "symmetry": "Ag", "relative_intensity": null, "raman_active": true, "kinetic_energy": "Sc 91%", "motion": "stretches Sc–Te"}, {"frequency_cm-1": 271, "symmetry": "Bu (⊥ b)", "relative_intensity": 2, "raman_active": false, "kinetic_energy": "Sc 89%", "motion": "stretches Sc–Te"}]}, "ground_state": {"method": "r²SCAN+rVV10", "program": "dft", "energy_above_hull_meV_per_atom": 15, "magnetic_order": "none"}, "notes_on_the_results": {"notes": ["The second strongest line, at 179 cm⁻¹, is 92% as strong as the strongest, so a small error could make them change places.", "The Born charges, as means over directions and each element's atoms, are 3.63 for Sc and −2.42 for Te. A line's dipole needn't follow from the mean Born charges, since their principal values run from 1.96 to 4.64 for Sc and from −3.42 to −1.04 for Te.", "Spin–orbit coupling more than halves the gap in r²SCAN+rVV10, so these values, which leave it out, may be far off.", "The remaining notes are on the crystal's structure and ground state.", "The crystal lies 15 meV per atom above another structure of this formula, a measured one (COD 9008008) in space group Fddd.", "In r²SCAN+rVV10, a gap as narrow as this crystal's is often half the real one, or less."]}, "run_times": {"this_property": ["r²SCAN+rVV10 finite-difference Γ-point phonons with their ground state (10 atoms, 120 k-points): 87 s on 16 vCPUs (AMD EPYC).", "r²SCAN DFPT permittivity and Born charges with their ground state (10 atoms, 120 k-points, further k-points of its own for the field's response): 1.9 min on 16 vCPUs (AMD EPYC).", "Together these used 53 vCPU-minutes."]}}